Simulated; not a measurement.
{"formula": "URu2Si2", "space_group": "I4/mmm", "property": "relaxed structure and ground state", "method": {"name": "r²SCANh", "program": "dft", "in_general": "The crystal is relaxed with density functional theory in a plane-wave PAW code, using r²SCANh, a hybrid of r²SCAN with a tenth of exact exchange, with spin. DFT starts from a learned potential's guess (PET-MAD or PET-OMat) where that lies near the starting structure, and from the starting structure too where the guess goes far. A few collinear magnetic orders are tried wherever a moment survives, and the relaxation keeps the starting symmetry unless such an order lowers it. All this is at 0 K, for perfectly ordered crystals, without zero-point energy, spin–orbit coupling, a Hubbard U or long-range dispersion forces. Here r²SCAN relaxes each crystal first and searches its magnetic orders. r²SCANh then relaxes it again on a coarser k-mesh, and its energy is corrected to the usual mesh by the change that r²SCAN shows between the two. That leaves an error of about 2 meV per atom in an insulator, and up to 20 in a metal. Where both functionals give a crystal no moments and a gap of over 0.15 eV, and r²SCAN shows that the coarser mesh displaces its structure, that is corrected in the same way.", "caveats": ["Elemental U has several states of the f electrons in r²SCANh, and we haven't checked that the lowest is found. So a formation energy is less sure than usual.", "The moments on uranium are the spins alone, without the orbital moment, which opposes the spin and is usually as large or larger. The real moments on uranium, and their order, may be quite different, and in many such metals they vanish."]}, "notes": ["The moments on uranium are the spins alone, without the orbital moment, which opposes the spin and is usually as large or larger. The real moments on uranium, and their order, may be quite different, and in many such metals they vanish.", "Uranium has no stable isotope, so this crystal is radioactive.", "r²SCANh began from r²SCAN's result, and ran on a coarser k-mesh. Its energy is corrected to the usual mesh by the change that r²SCAN shows between the two, which in a metal leaves it uncertain by 5 to 20 meV per atom.", "Elemental U has several states of the f electrons in r²SCANh, and we haven't checked that the lowest is found. So a formation energy is less sure than usual."], "structure": {"cell": {"a": 4.164, "c": 9.543}, "sites": [["U", "2a", 0, 0, 0], ["Ru", "4d", 0, 0.5, 0.25], ["Si", "4e", 0, 0, 0.3679]], "relaxed_in": "r²SCANh", "starting_structure": "a measured one from the Crystallography Open Database", "before_relaxation": {"space_group": "I4/mmm", "cell": {"a": 4.13, "c": 9.6}, "sites": [["U", "2a", 0, 0, 0], ["Ru", "4d", 0, 0.5, 0.25], ["Si", "4e", 0, 0, 0.371]]}}, "values": {"volume_Å3_per_atom": 16.55, "density_g_per_cm3": 9.96, "formation_energy_eV_per_atom": -1.008, "band_gap_eV": 0.0, "magnetic_order": "ferromagnetic", "net_spin_moment_μB_per_formula_unit": 2.62, "largest_atomic_spin_moment_μB": 2.4}, "measured": ["Measured at an unlisted temperature: a = 4.130 Å and c = 9.600 Å (Burlet et al., Journal of Magnetism and Magnetic Materials 108, 202, 1992; COD 1539916). The relaxed volume is 1.1% larger. In the measured cell, the relaxed fractional coordinates put every atom within 0.03 Å of its measured place."], "notes_on_the_results": {"notes": ["Relaxed URu₂Si₂: space group I4/mmm, 5 atoms in the primitive cell, 16.55 Å³ per atom, 9.96 g/cm³", "Neighbours: U has 8 Ru at 3.17 Å and 8 Si at 3.20 Å [2 more Si at 3.51 Å]. Ru has 4 Si at 2.37 Å, 4 Ru at 2.94 Å and 4 U at 3.17 Å. Si has 4 Ru at 2.37 Å, 1 Si at 2.52 Å and 4 U at 3.20 Å [1 more U at 3.51 Å].", "Formation energy: −1.008 eV per atom, from α-U (space group Cmcm), hcp Ru (space group P6_3/mmc) and Si (space group Fd-3m).", "Magnetism: undecided, since r²SCANh can't rank its best parallel and opposed orders. The results here are for the one that is ferromagnetic, with a net moment of 2.62 μB per formula unit (μ₀M = 0.370 T). The moments within atomic spheres, whose radii are about 0.4 of each atom's shortest bond and so grow with it, are U 2.40, Ru −0.09 μB. r²SCAN searched the magnetic orders from seven collinear starts, and its best with opposed spins was then relaxed in r²SCANh too. In r²SCANh that lies 13.5 meV per U above parallel spins, give or take 100 on these k-meshes, which is too little to rank them. In r²SCAN itself, the best order with opposed spins lies 0.3 meV per U above parallel spins.", "r²SCAN had relaxed the crystal to 16.57 Å³ per atom.", "Band gap (r²SCANh): none, so it is a metal."]}, "run_times": {"this_calculation": ["r²SCAN single point, 13 runs: from 7 s (5 atoms, 400 k-points, light settings) to 59 s (20 atoms, 64 k-points, spin-polarised) on 4 vCPUs, summing to 5.3 min.", "r²SCAN single point, 6 runs (spin-polarised): from 15 s (10 atoms, 256 k-points, light settings) to 66 s (20 atoms, 288 k-points) on 16 vCPUs, summing to 3.4 min.", "r²SCAN relaxation (5 atoms, 512 k-points, spin-polarised, 6 steps): 57 s on 4 vCPUs (AMD EPYC).", "r²SCAN relaxation, 2 runs (spin-polarised, 4 steps): 72 s (10 atoms, 240 k-points) and 85 s (20 atoms, 120 k-points) on 16 vCPUs (AMD EPYC).", "r²SCANh single point, 2 runs (5 atoms, 256 k-points, spin-polarised): 74 to 89 s each on 16 vCPUs (AMD EPYC).", "r²SCANh single point, 2 runs (20 atoms, 64 k-points, spin-polarised): 5.4 to 9.3 min each on 32 vCPUs (AMD EPYC).", "PBEsol+U single point, 4 runs (spin-polarised): from 4 s (5 atoms, 32 k-points) to 21 s (20 atoms, 12 k-points) on 4 vCPUs (AMD EPYC), summing to 46 s.", "PBEsol+U search for the lowest filling of the orbitals, 2 runs (spin-polarised, light settings): 9 s (5 atoms, 32 k-points) and 24 s (20 atoms, 12 k-points) on 4 vCPUs (AMD EPYC).", "r²SCANh relaxation (5 atoms, 256 k-points, spin-polarised, 5 steps): 4.7 min on 16 vCPUs (Intel Xeon).", "r²SCANh relaxation (20 atoms, 64 k-points, spin-polarised, 6 steps): 42 min on 32 vCPUs (AMD EPYC).", "Together these used 34 vCPU-hours."]}}